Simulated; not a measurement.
{"formula": "BaSr3Sn2", "space_group": "Pmc2_1", "property": "large polarons", "method": {"name": "r²SCAN, by Fröhlich's model and Feynman's solution of it, from the band masses, the Born charges and the vibrations at Γ", "program": "dft", "known_error": "In our tests on six simple semiconductors and halides, the electrons' coupling lay within 20% of the value that follows from measurements in five (listed by Devreese, arXiv:cond-mat/0004497) and was half of it in CuCl (whose measured phonon we took from memory), and holes, edges of d or f bands and compounds of Pb, Bi or Po weren't tested."}, "notes": ["Spin–orbit coupling is left out. Where an edge is made of the levels of Sn, other than s levels, it can change that carrier's mass severalfold, and the other values change with the mass.", "Masses are in electron masses, at the polar phonons' energy from each band edge, and α is the Fröhlich coupling. The model leaves out short-range forces, which can trap a carrier whatever its α."], "caution": "Some of these results are doubtful; see the notes after them.", "structure": {"cell": {"a": 5.43, "b": 10.134, "c": 8.721}, "sites": [["Ba", "2a", 0, 0.07, 0], ["Sr", "2a", 0, 0.3279, 0.3704], ["Sr", "2b", 0.5, 0.178, 0.6709], ["Sr", "2b", 0.5, 0.4281, 0.0436], ["Sn", "2a", 0, 0.358, 0.7614], ["Sn", "2b", 0.5, 0.147, 0.2781]], "relaxed_in": "r²SCAN", "starting_structure": "a calculated one from the Alexandria database"}, "values": {"electron_frohlich_coupling": 0.489, "electron_polaron_binding_meV": 6.9, "electron_polaron_mass_m_e": 0.2, "hole_frohlich_coupling": 0.638, "hole_polaron_binding_meV": 9.0, "hole_polaron_mass_m_e": 0.29, "mean_longitudinal_polar_phonon_meV": 14}, "ground_state": {"method": "r²SCAN", "program": "dft", "energy_above_hull_meV_per_atom": 4, "magnetic_order": "none"}, "notes_on_the_results": {"notes": ["ε∞ is 13.92 and ε₀ is 25.7, and 1/ε∞ − 1/ε₀, as a mean over directions, is 0.0328. The longitudinal polar modes that screen most lie between 11 and 18 meV.", "Electrons, at Γ: the conductivity mass is 0.18, and α uses ⟨√m⟩² = 0.23. Summed over the polar modes, α is 0.49, and with a mean phonon of 14 meV the length √(ħ/2mω) is 34.7 Å. The polaron is bound by 6.9 meV, and its mass is 0.20. With the band's anisotropy, the coupling is taken to add to the polaron's mass as α = 0.63 would in a round band. By direction and band, the masses run from about 0.083 to 0.51 or more, so one mass stands for them only roughly.", "Holes, at Γ: the conductivity mass is 0.24, and α uses ⟨√m⟩² = 0.39. Summed over the polar modes, α is 0.64, and with a mean phonon of 14 meV the length √(ħ/2mω) is 26.5 Å. The polaron is bound by 9.0 meV, and its mass is 0.29. With the band's anisotropy, the coupling is taken to add to the polaron's mass as α = 1.04 would in a round band. By direction and band, the masses run from about 0.082 to 1.4 or more, so one mass stands for them only roughly.", "With so narrow a calculated gap, ε∞ and a light band's mass can be far off, and the polarons' values with them.", "The remaining notes are on the crystal's structure and ground state.", "In r²SCAN, a gap as narrow as this crystal's is often half the real one, or less."]}, "run_times": {"this_property": ["r²SCAN DFPT Γ-point phonons, permittivity and Born charges with their ground state (12 atoms, 90 k-points, further k-points of its own for the field's response): 4.4 min on 16 vCPUs (Intel Xeon).", "r²SCAN single point with band energies (12 atoms, 54 k-points, bands at 56 k-points): 23 s on 16 vCPUs (Intel Xeon).", "r²SCAN single point with band energies (12 atoms, 54 k-points, bands at 6 k-points): 37 s on 4 vCPUs (Intel Xeon).", "Together these used 79 vCPU-minutes."]}}